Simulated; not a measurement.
{"material": "NbO on ZnTe(001)", "family": "metallic compounds on III–V and II–VI semiconductors", "design": {"semiconductor": "ZnTe", "face": "(001)", "contact": "NbO"}, "name": "NbO on ZnTe(001)", "semiconductor": "ZnTe", "semiconductor_face": "(001)", "contact": "NbO", "contact_structure": "relaxed from COD 1010410", "contact_space_group": "Pm-3m", "spin": "none, so any magnetic order is left out", "terminating_element": null, "segregated_element": null, "method": "Periodic cells of alternating semiconductor and contact, each with two interfaces and its own orientation of the contact, which takes the strain. The learned potential PET-MAD chose each cell's endings and arrangement. Our DFT code then relaxed all but the semiconductor's middle in r²SCAN (PAW, 480 eV). A barrier joins r²SCAN's Fermi level to the bulk's HSE06 band edges through the electrostatic potential in that middle, with spin–orbit coupling in the valence edge. It and the interface energy are means of the cell's two interfaces. The interface energy is against the bulk semiconductor and the strained contact, whose strain energy is the learned potential's, at the chemical potentials given, which are in the middle of any range that is left free, and against the pure element for any added atoms. That with no reservoir has each cell at the potentials that favour it least, of those that the two crystals allow. A relaxation has settled once its forces are under 0.12 eV/Å and the next step promises under 0.03 eV, or once they are under 0.35 eV/Å and two steps have gained under 0.03 eV.", "check_against_measurements": {"summary": "This method failed its comparison with measurements on such contacts. Against 47 published barriers of cleanly laid contacts on III–V crystals, nearly all pure metals and two on an antimony-covered face, it was 0.30 eV off (root mean square), and 0.19 eV too low on average. The difference between two contacts on one crystal was 0.22 eV off, which is worse than the 0.17 eV of predicting none, though the difference between two semiconductors under one metal did beat that. These compounds, the ordered alloys and interface energies are unchecked. So these values are this method's, and aren't known to be a real contact's.", "properties": {}}, "notes": ["every interface is clean and at 0 K; the search lets the outer 3 to 4 Å of each crystal mix, which for a reactive metal can take up most or all of the contact, as that may be only 11 Å thick", "the search is short and can miss the lowest arrangement, and the barriers have no image lowering or band bending", "the k-mesh is shifted to leave out the zone's centre, so states at a band's very edge aren't sampled; a negative barrier means that the Fermi level lies in the band, and its size is rough", "VASP supplied the band edges' small steps from the k-mesh to the true extrema, and the spin–orbit shift", "the comparison with measurements above has no II–VI crystal; in a separate one, electron barriers on ZnS, ZnTe and CdTe were nearly 0.4 eV too low"], "caution": "Some of these results are doubtful; see the notes after them.", "electron_barrier_eV": 1.49, "hole_barrier_eV": 0.47, "hse06_band_gap_eV": 1.96, "interface_energy_J_per_m2": -0.46, "interface_energy_with_no_reservoir_J_per_m2": 1.56, "values_are": "means over the cells", "cells_without_a_result": 0, "barrier_standard_error_eV": 0.51, "barrier_standard_error_is": "from the difference between a cell's two interfaces", "chemical_potentials_against_the_elements_eV": {"Zn": -0.57, "Te": -0.57, "Nb": -2.22, "O": -2.22}, "cells": [{"contact_face": "(100)", "contact_strains_percent": [2.5, 2.5], "area_angstrom2": 37.4, "formula": "Nb21O25Te13Zn12", "electron_barrier_eV": 1.49, "hole_barrier_eV": 0.47, "interface_energy_J_per_m2": -0.46, "rough_electron_barriers_at_the_semiconductors_upper_and_lower_faces_from_the_field_in_its_middle_eV": [2.0, 0.98], "k_mesh": [4, 4, 1], "largest_force_eV_per_angstrom": 0.078, "relaxation_settled": true, "thickest_mixed_layer_angstrom": 0.6, "contact_atoms": 46, "contact_atoms_over_3.6_angstrom_from_the_semiconductors": 37, "structure_from_the_learned_potential": {"lattice_angstrom": [[4.324, 4.324, 0.0], [-4.324, 4.324, 0.0], [-1.817, -1.345, 37.55]], "species": ["O", "Nb", "O", "Nb", "O", "O", "O", "O", "Nb", "Te", "O", "Zn", "Zn", "Te", "Te", "Zn", "Zn", "Te", "Te", "Zn", "Zn", "Te", "Te", "Zn", "Zn", "Te", "Te", "Zn", "Zn", "Te", "Te", "Zn", "Zn", "Te", "Te", "O", "O", "O", "O", "Nb", "Nb", "Nb", "Nb", "Nb", "Nb", "O", "O", "O", "O", "O", "O", "Nb", "Nb", "Nb", "Nb", "Nb", "Nb", "O", "O", "O", "O", "O", "O", "Nb", "Nb", "Nb", "Nb", "Nb", "Nb", "O", "O"], "cartesian_positions_angstrom": [[1.874, 5.657, -13.925], [-0.266, 5.686, -13.843], [-0.308, 7.841, -13.834], [-0.323, 1.32, -13.799], [-0.308, 3.488, -13.817], [-2.513, 5.668, -13.81], [0.361, 5.85, -11.807], [-0.869, 1.267, -11.828], [1.91, 5.948, -10.882], [-2.125, 4.317, -10.076], [1.698, 4.788, -9.498], [0.075, 4.299, -8.552], [-3.807, 4.276, -8.138], [0.021, 2.192, -6.932], [-0.021, 6.421, -6.881], [2.162, 6.486, -5.35], [2.162, 2.162, -5.35], [-2.162, 4.324, -3.822], [2.162, 4.324, -3.822], [4.324, 4.324, -2.293], [0.0, 4.324, -2.293], [0.0, 2.162, -0.764], [0.0, 6.486, -0.764], [2.162, 6.486, 0.764], [2.162, 2.162, 0.764], [-2.162, 4.324, 2.293], [2.162, 4.324, 2.293], [4.324, 4.324, 3.822], [0.0, 4.324, 3.822], [0.0, 2.162, 5.35], [0.0, 6.486, 5.35], [2.161, 6.473, 6.919], [2.161, 2.159, 6.92], [-2.16, 4.316, 8.327], [2.171, 4.318, 8.37], [-2.153, 6.487, 11.168], [2.171, 6.471, 11.171], [0.023, 4.318, 11.196], [-0.001, 8.641, 11.204], [2.171, 4.325, 11.151], [-2.147, 4.322, 11.169], [-2.145, 6.376, 13.164], [2.177, 6.587, 13.17], [-4.201, 4.318, 13.179], [-0.09, 4.317, 13.178], [0.014, 2.158, 13.288], [0.013, 6.482, 13.29], [-2.147, 2.159, 15.347], [-2.148, 6.479, 15.346], [0.021, 8.645, 15.356], [0.016, 4.32, 15.345], [-2.144, 4.321, 15.239], [2.184, 4.319, 15.436], [2.183, 6.341, 17.444], [-2.143, 6.616, 17.444], [-4.443, 4.317, 17.45], [0.16, 4.318, 17.436], [0.019, 6.48, 17.448], [0.018, 2.155, 17.448], [-2.152, 2.154, 19.548], [-2.152, 6.48, 19.54], [0.015, 8.641, 19.556], [0.015, 4.317, 19.516], [-2.152, 4.313, 19.65], [2.187, 4.321, 19.455], [2.185, 6.585, 21.733], [-2.137, 6.371, 21.709], [-4.19, 4.317, 21.725], [-0.093, 4.317, 21.667], [0.023, 6.486, 21.617], [0.02, 2.151, 21.619]]}, "structure_relaxed_in_r2scan": {"lattice_angstrom": [[4.324, 4.324, 0.0], [-4.324, 4.324, 0.0], [-1.94, -1.378, 37.37]], "species": ["O", "Nb", "O", "Nb", "O", "O", "O", "O", "Nb", "Te", "O", "Zn", "Zn", "Te", "Te", "Zn", "Zn", "Te", "Te", "Zn", "Zn", "Te", "Te", "Zn", "Zn", "Te", "Te", "Zn", "Zn", "Te", "Te", "Zn", "Zn", "Te", "Te", "O", "O", "O", "O", "Nb", "Nb", "Nb", "Nb", "Nb", "Nb", "O", "O", "O", "O", "O", "O", "Nb", "Nb", "Nb", "Nb", "Nb", "Nb", "O", "O", "O", "O", "O", "O", "Nb", "Nb", "Nb", "Nb", "Nb", "Nb", "O", "O"], "cartesian_positions_angstrom": [[1.952, 5.706, -13.795], [-0.202, 5.72, -13.731], [-0.212, 7.869, -13.732], [-0.224, 1.365, -13.715], [-0.213, 3.544, -13.721], [-2.374, 5.707, -13.695], [0.367, 5.809, -11.719], [-0.783, 1.296, -11.682], [1.952, 5.904, -10.819], [-2.122, 4.276, -10.046], [1.766, 4.779, -9.402], [0.079, 4.302, -8.537], [-3.844, 4.272, -8.147], [0.024, 2.183, -6.913], [-0.023, 6.419, -6.863], [2.162, 6.486, -5.35], [2.162, 2.162, -5.35], [-2.162, 4.324, -3.822], [2.162, 4.324, -3.822], [4.324, 4.324, -2.293], [0.0, 4.324, -2.293], [0.0, 2.162, -0.764], [0.0, 6.486, -0.764], [2.162, 6.486, 0.764], [2.162, 2.162, 0.764], [-2.162, 4.324, 2.293], [2.162, 4.324, 2.293], [4.324, 4.324, 3.822], [0.0, 4.324, 3.822], [0.0, 2.162, 5.35], [0.0, 6.486, 5.35], [2.162, 6.487, 6.901], [2.162, 2.161, 6.901], [-2.162, 4.324, 8.343], [2.17, 4.324, 8.34], [-2.153, 6.485, 11.166], [2.17, 6.483, 11.166], [0.009, 4.323, 11.205], [0.008, 8.646, 11.208], [2.173, 4.324, 11.156], [-2.158, 4.324, 11.162], [-2.153, 6.487, 13.159], [2.171, 6.481, 13.158], [-4.316, 4.322, 13.183], [0.011, 4.322, 13.175], [0.009, 2.161, 13.291], [0.009, 6.484, 13.29], [-2.152, 2.162, 15.319], [-2.153, 6.484, 15.317], [0.01, 8.647, 15.334], [0.008, 4.322, 15.328], [-2.152, 4.323, 15.343], [2.17, 4.323, 15.342], [2.171, 6.484, 17.4], [-2.152, 6.484, 17.398], [-4.314, 4.323, 17.407], [0.009, 4.323, 17.404], [0.009, 6.484, 17.398], [0.01, 2.161, 17.395], [-2.154, 2.162, 19.483], [-2.15, 6.485, 19.479], [0.01, 8.645, 19.494], [0.01, 4.325, 19.47], [-2.157, 4.321, 19.445], [2.177, 4.327, 19.444], [2.171, 6.484, 21.653], [-2.152, 6.485, 21.638], [-4.317, 4.326, 21.65], [0.01, 4.324, 21.62], [0.01, 6.489, 21.507], [0.01, 2.161, 21.515]]}}], "notes_on_the_results": {"notes": ["at hole barriers under −0.01 eV the Fermi level is inside r²SCAN's own valence band, whose holes may hold the barrier up", "a negative interface energy may mean that the two crystals gain by reacting, or may come from where a free chemical potential was put in its range. The barrier is that of the arrangements found, and another search could give a different one", "the search could add or remove atoms at the chemical potentials given, as if from a reservoir, and the interface energy includes what that gained; had the two crystals been their only source, with pure elements left over, the same cells would give 1.56 J/m², or less if those elements reacted in turn", "the calculated gap is 0.2 to 0.4 eV narrower than the measured one"]}, "run_times": ["structure search with the learned potential PET-MAD, 3 runs (71 to 192 atoms): 438 to 1,035 s each on 16 vCPUs (AMD EPYC, Intel Xeon).", "r²SCAN relaxation in our DFT code (71 atoms): 111 s on 16 vCPUs (AMD EPYC).", "r²SCAN single point in our DFT code (71 atoms): 101 s on 16 vCPUs (AMD EPYC)."]}